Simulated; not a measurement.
{"formula": "MgAu4", "space_group": "I4/m", "property": "Bader charges", "method": {"name": "r²SCAN, with Bader's analysis of the density", "program": "our DFT code", "known_error": "In our tests on over 100 crystals, our DFT code's and VASP's mean charges of an element differed by 0.01 e in the median, and by about 0.3 e at most, in perchlorates, where our DFT code's match a calculation with all the electrons."}, "notes": ["A Bader charge is not an oxidation state: in a salt it's usually smaller, and in an alloy it also counts how the atoms share the space.", "Our own script averages the atoms' charges, and gives any maximum of the density on a bond between two like atoms of a non-metal or metalloid to those atoms.", "Electrons between the atoms, as in an electride, count as an atom's unless the density has a maximum there.", "The values leave out spin–orbit coupling."], "structure": {"cell": {"a": 6.511, "c": 4.098}, "sites": [["Mg", "2a", 0, 0, 0], ["Au", "8h", 0.2025, 0.3979, 0]], "relaxed_in": "r²SCAN", "starting_structure": "a calculated one from the Alexandria database"}, "values": {"mean_charges_e": {"Mg": 1.66, "Au": -0.41}, "mean_basin_volumes_Å3": {"Mg": 5.6, "Au": 20.3}}, "ground_state": {"method": "r²SCAN", "program": "our DFT code", "energy_above_hull_meV_per_atom": 4, "magnetic_order": "none"}, "run_times": {"this_property": ["Our DFT code, r²SCAN single point with Bader charges (5 atoms, 1,215 k-points): 20 s on 4 vCPUs (AMD EPYC)."]}}